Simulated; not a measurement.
{"formula": "Ta4Mo3Pt", "space_group": "Pmmm", "property": "plasma frequency and Fermi velocity", "method": {"name": "r²SCAN", "program": "The DFT code and BoltzTraP2 26.3.1", "known_error": "In our tests on 28 metals, its plasma frequencies missed the measured ones by 13% in the median and were mostly too high, most of all in the magnets Fe and FeSn, at 1.7 and 2.6 times the measured."}, "notes": ["BoltzTraP2 interpolated the bands from 1760 irreducible k-points. The sums over the Fermi surface are at 300 K, without spin–orbit coupling. The plasma frequency is Drude's, unscreened. All electrons are taken to have one mean free path λ, which isn't calculated. Correlations that make electrons heavier are left out."], "structure": {"cell": {"a": 3.257, "b": 4.539, "c": 8.993}, "sites": [["Ta", "1a", 0, 0, 0], ["Ta", "1c", 0, 0, 0.5], ["Ta", "2r", 0, 0.5, 0.2443], ["Mo", "1f", 0.5, 0.5, 0], ["Mo", "2s", 0.5, 0, 0.2571], ["Pt", "1h", 0.5, 0.5, 0.5]], "relaxed_in": "r²SCAN", "starting_structure": "a calculated one from the Alexandria database"}, "values": {"plasma_frequency_eV": 4.65, "rms_fermi_velocity_1e5_m_per_s": 5.26, "resistivity_times_mean_free_path_1e-16_ohm_m2": 13.0, "lowest_plasma_frequency_eV": 4.56, "highest_plasma_frequency_eV": 4.75, "resistivity_times_mean_free_path_along_best_axis_1e-16_ohm_m2": 12.6, "resistivity_times_mean_free_path_along_worst_axis_1e-16_ohm_m2": 13.7}, "ground_state": {"method": "r²SCAN", "program": "dft", "energy_above_hull_meV_per_atom": 20, "magnetic_order": "none"}, "notes_on_the_results": {"notes": ["The plasma frequency is 4.75 eV along b, 4.64 along a and 4.56 along c, with a root mean square of 4.65. On their own k-mesh, these sums have 0.50 states per eV and atom at the Fermi level.", "The resistivity times λ is 12.6 × 10⁻¹⁶ Ω m² along a, 12.7 along b and 13.7 along c, with a harmonic mean of 13.0."]}, "run_times": {"this_property": ["r²SCAN single point with band energies (8 atoms, 324 k-points, bands at 108 k-points): 17 s on 4 vCPUs (AMD EPYC).", "r²SCAN single point with band energies, 7 runs (8 atoms, 324 k-points): from 8 s (bands at 270 k-points) to 14 s (bands at 880 k-points) on 16 vCPUs (AMD EPYC), summing to 82 s.", "BoltzTraP2, band interpolation and Boltzmann transport, 4 runs (8 atoms): from 5 s (6 bands, 108 irreducible k-points) to 21 s (7 bands, 1,760 irreducible k-points) on 4 vCPUs (AMD EPYC), summing to 43 s.", "Together these used 26 vCPU-minutes."]}}